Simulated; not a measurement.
{"formula": "Ag2Cd3P10", "space_group": "R3m", "property": "point defect", "of": {"defect": "N on P's site", "site": ["P", "9b", 0.1773, 0.8227, 0.2408]}, "method": {"name": "r²SCAN supercell at one k-point, searched from several starting structures in PBEsol, corrected for its size, and set against HSE06's band edges", "program": "VASP 6.6.1, with our DFT code for the band edges and the permittivity, and pydefect 0.10.1 for the correction"}, "notes": ["N₂ is taken as no richer than at 1000 K and 1 bar, and all else is at 0 K.", "The remaining notes are on the crystal's structure and ground state.", "The gap in r²SCAN is typically 20 to 30% too narrow, by our tests."], "caution": "Some of these results are doubtful; see the notes after them.", "values": {"host_band_gap_eV": 1.53, "stable_charges": [0], "transition_levels": [], "formation_energy_with_fermi_level_at_valence_band_top_eV": {"+2": 2.43, "0": 1.63, "-1": 3.42, "-2": 5.41}, "formation_energy_with_fermi_level_in_mid_gap_eV": 1.63, "growth_for_these_energies": {"favours_the_defect": "most", "chemical_potentials_from_elements_at_0_K_eV": {"N": -1.03, "P": -0.13}, "in_equilibrium_with": ["elemental Ag", "N₂ gas at 1000 K and 1 bar", "solid CdP₂ from the Materials Project"]}}, "structure": {"cell": {"a": 7.642, "c": 18.471}, "sites": [["Ag", "3a", 0, 0, 0], ["Ag", "3a", 0, 0, 0.4004], ["Cd", "9b", 0.1288, 0.8712, 0.8713], ["P", "3a", 0, 0, 0.5343], ["P", "9b", 0.1598, 0.8402, 0.7293], ["P", "9b", 0.1773, 0.8227, 0.2408], ["P", "9b", 0.1782, 0.8218, 0.3592]], "relaxed_in": "r²SCAN", "starting_structure": "a guess, made by putting other elements into another crystal's structure, and relaxing or resizing it with learned potentials"}, "ground_state": {"method": "r²SCAN", "program": "our DFT code", "energy_above_hull_meV_per_atom": 0, "magnetic_order": "none"}, "notes_on_the_results": {"notes": ["Charges from +2 to −2 were calculated, in a supercell of 60 atoms whose images lie 10.8 Å apart. There, at one mean-value k-point, away from Γ, VASP relaxed 19 defect structures with PBEsol, and then, with r²SCAN, the best at each charge that the defect held. A relaxation stops, often at its first step in the second functional, once it is predicted to gain under 4 meV more in the first or 8 meV in the second, and that gain is counted. One that runs out of steps may have up to 50 meV left. The size correction (after Kumagai and Oba) uses a static permittivity of 12.7 to 12.9 by axis. Of three sites it is on the one that is lowest at a charge of 0, by 0.22 and 0.31 eV in PBEsol. Its other charges were started only there, and on another site its levels may differ. Of the four sites that P has, only three were calculated.", "Aligned by the mean electrostatic potential, HSE06's valence-band top lies 0.24 eV below r²SCAN's, and its conduction-band bottom 0.08 eV above r²SCAN's, whose gap is 1.20 eV with the supercell's settings. Unless it is said below, a deep level stays put while those edges move, so its depth changes by that edge's shift.", "The defect is neutral at every Fermi level, with no level in the gap. No positive state was found to be stable in the gap (though the crossing (+2/0) lies only 0.40 eV inside the valence band). No negative state was found to be stable in the gap (though the crossing (0/−1) lies only 0.26 eV inside the conduction band).", "At a charge of 0, it has 2 P at 1.73 Å and 2 Cd at 2.64 Å, where P had 2 P at 2.19 Å and 2 Cd at 2.63 Å, and lies 0.3 Å off the site.", "At a charge of +2 it or the atoms near it can rearrange, but the best such structure that was found misses being stable by 0.79 eV where it comes nearest: it has 3 P at 1.78 to 1.81 Å, where P had 2 P at 2.19 Å and 2 Cd at 2.63 Å (of which 2 Cd are now 2.86 to 3.88 Å away), and lies 1.1 Å off the site, and one P atom has moved 0.9 Å towards the defect's site.", "With the Fermi level at the valence-band top, the formation energy is 2.71 eV at a charge of +1. By these runs that charge is never stable, and in a larger cell the defect may not keep it.", "At a charge of −1 and −2, where it isn't stable, the last carriers may be the band's own, which only so small a cell holds near the defect. An electron that might trap itself beside it wasn't sought. Only the nearest neighbours are listed, so longer bonds may be left out."], "on_the_method": {"known_error": "This sort of defect wasn't checked systematically, but donors' levels deeper than 0.1 eV were 0.4 eV from measured ones on average, and anion vacancies' 0.6 eV; formation energies were 0.5 eV off for Schottky and Frenkel pairs, nearly all in halides, and a like calculation of neutral oxygen vacancies was 0.8 eV off."}}, "run_times": {"this_property": ["Our DFT code, r²SCAN single point (15 atoms, 3×3×3 k-mesh): 4 s on 4 vCPUs (AMD EPYC).", "Our DFT code, HSE06 single point with band energies (15 atoms, 4×4×4 k-mesh, bands at 1 k-point): 99 s on 16 vCPUs (Intel Xeon).", "Our DFT code, r²SCAN single point with band energies (15 atoms, 4×4×4 k-mesh, bands at 4 k-points): 8 s on 4 vCPUs (AMD EPYC).", "Our DFT code, r²SCAN DFPT Γ-point phonons, permittivity and Born charges with their ground state (15 atoms, 4×4×4 k-mesh, further k-points of its own for the field's response): 64 s on 16 vCPUs (Intel Xeon).", "pydefect, finite-size charge corrections, 17 runs: 1 to 3 s each on 4 vCPUs, summing to 34 s.", "Its runs, timed or not, include those on the perfect crystal, and any on an element, but not those behind its hull of competing phases."]}}